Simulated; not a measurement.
{"formula": "Na2CdGeF8", "space_group": "Cmmm", "property": "Bader charges", "method": {"name": "r²SCAN, with Bader's analysis of the density", "program": "our DFT code", "known_error": "In our tests on over 100 crystals, our DFT code's and VASP's mean charges of an element differed by 0.01 e in the median, and by about 0.3 e at most, in perchlorates, where our DFT code's match a calculation with all the electrons."}, "notes": ["A Bader charge is not an oxidation state: in a salt it's usually smaller, and in an alloy it also counts how the atoms share the space.", "Our own script averages the atoms' charges, and gives any maximum of the density on a bond between two like atoms of a non-metal or metalloid to those atoms.", "The remaining notes are on the crystal's structure and ground state.", "The gap of a halide in r²SCAN is typically 25 to 35% too narrow, by our tests."], "values": {"mean_charges_e": {"Na": 0.91, "Cd": 1.5, "Ge": 2.8, "F": -0.77}, "mean_basin_volumes_Å3": {"Na": 8.1, "Cd": 16.2, "Ge": 5.4, "F": 15.7}}, "structure": {"cell": {"a": 6.861, "b": 7.05, "c": 6.755}, "sites": [["Na", "4k", 0, 0, 0.2558], ["Cd", "2b", 0.5, 0, 0], ["Ge", "2c", 0.5, 0, 0.5], ["F", "4g", 0.2012, 0, 0], ["F", "4h", 0.2388, 0, 0.5], ["F", "8n", 0, 0.3222, 0.3059]], "relaxed_in": "r²SCAN", "starting_structure": "a calculated one from the Alexandria database"}, "ground_state": {"method": "r²SCAN", "program": "our DFT code", "energy_above_hull_meV_per_atom": 65, "magnetic_order": "none"}, "run_times": {"this_property": ["Our DFT code, r²SCAN single point with Bader charges (12 atoms, 256 k-points): 36 s on 4 vCPUs (Intel Xeon)."]}}